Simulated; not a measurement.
{"title": "Cr dissolved in V₂N", "series": ["Cr in conducting nitrides, between the sites", "Cr in conducting nitrides, on a metal's site", "Guests in V₂N, between the sites", "Guests in V₂N, on the V site"], "method": "Plane-wave PAW DFT in our DFT code, in a neutral periodic cell of the ideal crystal, of fixed size, at 0 K, with no zero-point energy or spin–orbit coupling. The learned potential PET-MAD-S 1.6 proposed starting structures, and gives none of the values. r²SCAN relaxed them with quicker settings: a 2×2×2 k-mesh, a smearing of 0.2 eV, coarser grids, larger cores for a host's late metals, and plane waves that fade out around 390 eV. r²SCAN's energies are single points at those structures, on a 6×6×6 mesh (interpolated from a coarser one) with that cutoff at 510 eV and a search for lower electronic and magnetic states, and are extrapolated from a smearing of 0.1 eV to none. PBEsol, RPBE and optB86b-vdW gave single points on the coarse mesh, with spin only where r²SCAN has moments and with those structures stretched to each one's own lattice, and take r²SCAN's correction for the mesh.", "definitions": "A solution energy is that of putting one guest atom in the crystal, and is positive where that costs energy. The guest comes from body-centred cubic Cr, begun antiferromagnetic, whose atoms' moments, in μB, are 2.5 in r²SCAN, 0.0 in PBEsol, 1.4 in RPBE and 0.8 in optB86b-vdW. A removed host atom goes to a reservoir at either of two limits. Each is where the host meets that pure element (body-centred cubic V; N₂ gas) or, if that comes first, where the other element's vacancies cost nothing. Each method has its own limits, which are named as in r²SCAN. These are outer bounds, which ignore antisites, the host's other compounds and any that the guest would form. A relaxation volume is by how much the defect would swell the crystal at a fixed shape (which the bulk modulus also assumes), from the cell's pressure. The strain energy is roughly what that swelling would take off the solution energy, and hasn't been taken off. A route's highest saddle includes the making of any vacancy, and so is its activation energy in equilibrium, along its easiest direction. Routes and sites that aren't listed aren't compared, and may be lower.", "known_errors": "These solution energies haven't been checked against measurements. Interstitials' barriers in compounds haven't been checked against measurements. In compounds, activation energies were on average 51% off the measured ones, and 9 of 10 were too high. That misses our mark for the values. In tests, a final mesh 1.6 times as dense moved 9 solution energies by 0.03 eV on average (0.9% of their size, and 0.06 eV at most). Cells of twice the size moved 15 solution energies by 0.05 eV on average (1.4% of their size, and 0.19 eV at most). VASP in our DFT code's place moved 9 solution energies by 0.01 eV on average (0.3% of their size, and 0.03 eV at most).", "host": {"name": "V₂N", "structure": "ε-Fe₂N type, a hexagonal metal with half its octahedral holes filled", "space_group": "P-31m (162)", "r²SCAN lattice constants, Å": [4.876, 4.876, 4.515], "r²SCAN bulk modulus, GPa": 287, "supercell": "108 sites, at least 10.75 Å from their images", "formation energy, eV per atom": {"r²SCAN": -1.1, "PBEsol": -1.12, "RPBE": -0.85, "optB86b-vdW": -1.1}, "r²SCAN mean Bader charges, e": {"V": 0.89, "N": -1.79}, "r²SCAN chemical potentials, in eV from the pure elements'": {"V-rich": {"V": 0.0, "N": -3.29}, "N-rich": {"V": -1.64, "N": 0.0}}}, "sites": {"on the V site": {"solution energy, eV": {"against pure V": {"r²SCAN": 1.17, "PBEsol": 0.91, "RPBE": 0.92, "optB86b-vdW": 0.91}, "V-rich": {"r²SCAN": 1.17, "PBEsol": 0.91, "RPBE": 0.92, "optB86b-vdW": 0.91}, "N-rich": {"r²SCAN": -0.48, "PBEsol": -0.78, "RPBE": -0.35, "optB86b-vdW": -0.73}}, "agreement": "r²SCAN, PBEsol, RPBE and optB86b-vdW put its value against pure V from 0.91 to 1.17 eV, a spread of 22% of r²SCAN's value.", "in r²SCAN": {"guest's nearest atoms' distances, Å": {"N": [1.95, 1.98, 1.98]}, "guest's Bader charge, e": 0.62, "guest's Bader volume, Å³": 11.3, "guest's moment, μB": 1.66, "relaxation volume, Å³": -0.4, "guest's moment in the other methods, μB": {"PBEsol": 0.0, "RPBE": 0.42, "optB86b-vdW": 0.0}, "those distances in the perfect crystal, Å": {"N": [1.98, 1.98, 1.98]}, "guest's distance from the site, Å": 0.03, "largest move of a host atom, Å": 0.02, "strain energy of the fixed cell, eV": 0.0, "atoms around the guest (x y z from it, Å)": "N -0.80 1.39 1.11; N 1.62 0.00 -1.13; N -0.81 -1.40 -1.13; V -1.63 -0.03 2.22; V 0.84 1.40 2.22; V 0.81 -1.40 2.24; V 2.41 1.39 0.02; V -2.41 -1.39 0.02; V 0.81 -1.40 -2.28; V -0.02 -2.82 0.01; V 2.45 -1.39 0.01; V 0.84 1.40 -2.30; V -1.63 -0.03 -2.30; V 0.01 2.82 0.01; V -2.45 1.40 0.01; N 1.63 -2.81 1.11; N 1.63 2.81 -1.14; N -3.24 -0.01 -1.14"}}, "added, as an interstitial": {"solution energy, eV": {"r²SCAN": 4.8, "PBEsol": 4.47, "RPBE": 4.39, "optB86b-vdW": 4.29}, "agreement": "r²SCAN, PBEsol, RPBE and optB86b-vdW put it from 4.29 to 4.80 eV, a spread of 11% of r²SCAN's value.", "in r²SCAN": {"form": "The guest lies off the sites, 1.2 Å from the nearest. Empty or shared site: N (1.2 Å from the guest). An atom of N (3.3 Å from the guest) lies off the sites, 1.95 Å from an atom of V.", "guest's nearest atoms' distances, Å": {"V": [1.95, 2.04, 2.15]}, "guest's Bader charge, e": -0.74, "guest's Bader volume, Å³": 13.8, "guest's moment, μB": 0.0, "relaxation volume, Å³": 13.7, "atoms around the guest (x y z from it, Å)": "V 0.74 1.79 -0.16; V 0.66 -1.93 0.09; V -2.13 -0.26 -0.14; V 1.43 -0.13 2.18; V 1.44 -0.10 -2.22; V -0.97 1.28 2.15; V -0.99 1.31 -2.23; V -0.99 -1.50 2.16; V -1.02 -1.51 -2.21; N 2.33 1.36 -1.21; N 2.29 -1.57 1.10; V 3.03 -0.08 -0.02; N -0.21 2.82 1.14; N -2.67 1.32 -1.18; N -0.24 -3.02 -1.22; V -1.86 2.69 -0.01; N -0.19 -0.11 -3.29; N -2.68 -1.58 1.11; N -0.19 -0.11 3.33", "strain energy of the fixed cell, eV": 0.15}}}, "compared": {"V-rich": {"lowest of these sites": {"r²SCAN": "V site", "PBEsol": "V site", "RPBE": "V site", "optB86b-vdW": "V site"}, "each route's highest saddle over the guest on its lowest site, eV": {"as an interstitial": {"r²SCAN": 4.84, "PBEsol": 4.75, "RPBE": 4.65, "optB86b-vdW": 4.54}, "by V vacancies": {"r²SCAN": 5.02, "PBEsol": 5.69, "RPBE": 4.78, "optB86b-vdW": 5.36}}, "lowest of these routes": {"r²SCAN": "as an interstitial", "PBEsol": "as an interstitial", "RPBE": "as an interstitial", "optB86b-vdW": "as an interstitial"}}, "N-rich": {"lowest of these sites": {"r²SCAN": "V site", "PBEsol": "V site", "RPBE": "V site", "optB86b-vdW": "V site"}, "each route's highest saddle over the guest on its lowest site, eV": {"as an interstitial": {"r²SCAN": 6.49, "PBEsol": 6.43, "RPBE": 5.92, "optB86b-vdW": 6.18}, "by V vacancies": {"r²SCAN": 3.38, "PBEsol": 4.01, "RPBE": 3.5, "optB86b-vdW": 3.72}}, "lowest of these routes": {"r²SCAN": "by V vacancies", "PBEsol": "by V vacancies", "RPBE": "by V vacancies", "optB86b-vdW": "by V vacancies"}}}, "run_times": ["r²SCAN relaxation of the perfect supercell, in our DFT code (108 atoms): 55 s on 16 vCPUs (AMD EPYC).", "r²SCAN single points at the full cutoff, on the fine mesh with a search for lower electronic states, and on the coarse mesh, in our DFT code (108 atoms): 657 s on 16 vCPUs (AMD EPYC).", "single points in PBEsol, RPBE, optB86b-vdW, in our DFT code (108 atoms): 103 s on 8 vCPUs (AMD EPYC).", "relaxations of a reference crystal or molecule in each functional, in our DFT code, 8 runs (1 to 9 atoms): 8 to 49 s each on 8 vCPUs (AMD EPYC).", "a search for single sites' forms with the learned potential PET-MAD-S 1.6, which only proposes structures (108 atoms): 58 s on 4 vCPUs (AMD EPYC).", "r²SCAN relaxations of one site, in our DFT code (108 atoms): 326 s on 8 vCPUs (AMD EPYC 9755).", "r²SCAN single points at the full cutoff, on the fine mesh with a search for lower electronic states, and on the coarse mesh, in our DFT code, 5 runs (108 to 109 atoms): 34 to 50 s each on one H100.", "single points in PBEsol, RPBE, optB86b-vdW, in our DFT code, 2 runs (108 to 109 atoms): 27 to 36 s each on one H100.", "a search for forms and paths with the learned potential PET-MAD-S 1.6, which only proposes structures (109 atoms): 826 s on 8 vCPUs (AMD EPYC).", "a stretch of the search for the lowest path, which is many r²SCAN relaxations and elastic bands, in our DFT code (109 atoms): 636 s on one H100."]}